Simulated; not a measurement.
{"formula": "Pd3Te", "space_group": "I-4", "property": "relaxed structure and formation energy", "method": {"name": "r²SCAN", "program": "our DFT code", "known_error": "On compounds other than oxides and halides in our tests, it missed measured formation enthalpies by 0.06 eV per atom and volumes by 1.6% on average. Its competing phases and elements may have used any of our builds. Put on one zero, their energies agreed within 0.13 meV per atom in nine of ten, but about one magnetic run in fifty ended in another state."}, "notes": ["A learned potential took the relaxation's first steps, and DFT finished it. No distortion of lower symmetry was looked for, except any that an order of spins or orbitals brings, so the crystal may be unstable against one.", "The values with spin–orbit coupling rest on a further run, with no atom moved. All the others leave it out. In our tests on six compounds, our DFT code and VASP differed by 0.01 eV per atom on average in the coupling's effect on the formation energy.", "The hull is built from a list of measured and predicted phases of these elements, in the same method. Most of those were relaxed by a learned potential and then loosely by DFT, which in a few left the potential's cell as it was.", "In our tests the cohesive energies of 22 transition metals missed by 0.4 eV per atom on average, and a compound carries its elements' errors in proportion.", "The states at the Fermi level are averaged over about 0.1 eV.", "A label such as Pd1 counts that element's sites, in the structure's order.", "The formation energy is relative to fcc Pd (ferromagnetic in r²SCAN, unlike the real metal; the moments lower that metal by about 10 meV per Pd atom) and trigonal Te."], "structure": {"cell": {"a": 10.349, "c": 5.2}, "sites": [["Pd", "8g", 0.0303, 0.1391, 0.2248], ["Pd", "8g", 0.0722, 0.6114, 0.0382], ["Pd", "8g", 0.1791, 0.7217, 0.4783], ["Te", "8g", 0.0404, 0.2213, 0.722]], "relaxed_in": "r²SCAN", "before_relaxation": {"source": "a calculated one from the Alexandria database", "space_group": "I-4", "cell": {"a": 10.41, "c": 5.249}, "sites": [["Pd", "8g", 0.0285, 0.1388, 0.226], ["Pd", "8g", 0.0741, 0.6111, 0.0395], ["Pd", "8g", 0.1814, 0.7225, 0.4808], ["Te", "8g", 0.0383, 0.2214, 0.7244]]}}, "values": {"formation_energy_eV_per_atom": -0.241, "energy_above_hull_meV_per_atom": 35, "cohesive_energy_eV_per_atom": 3.88, "band_gap_eV": 0.0, "states_at_fermi_level_per_eV_per_atom": 0.35, "unenhanced_sommerfeld_coefficient_mJ_per_K2_per_mol_of_atoms": 0.82, "density_g_per_cm3": 10.66, "volume_Å3_per_atom": 17.4, "magnetic_order": "none", "formation_energy_with_spin_orbit_eV_per_atom": -0.229, "band_gap_with_spin_orbit_eV": 0.0, "states_at_fermi_level_with_spin_orbit_per_eV_per_atom": 0.35, "dimensions_of_bonding": 3, "is_polar": false, "nearest_neighbours_Å": {"Pd–Te": 2.63}, "neighbours": {"Pd1": "4 Te at 2.72 to 2.81 Å and 8 Pd at 2.92 to 3.34 Å", "Pd2": "2 Te at 2.63 and 2.66 Å and 10 Pd at 2.75 to 3.38 Å", "Pd3": "3 Te (1 at 2.65, 1 at 2.67 and 1 at 2.71 Å) and 8 Pd at 2.79 to 3.12 Å", "Te": "9 Pd at 2.63 to 2.81 Å"}, "lowest_mixture_of_other_formulas": [{"formula": "Pd5Te", "space_group": "C2/m", "share_of_atoms": 0.643, "formation_energy_eV_per_atom": -0.208, "structure_is_by_analogy": true}, {"formula": "Pd3Te2", "space_group": "R32", "share_of_atoms": 0.357, "formation_energy_eV_per_atom": -0.398, "structure_is_from": "OQMD"}], "energy_above_that_mixture_meV_per_atom": 35}, "measured": ["Measured on Pd3Te (phase not stated): band gap 0 eV (a metal, no gap)."], "notes_on_the_results": {"notes": ["Through its 4 Te, Pd1 shares edges with 7 Pd, and corners with 18 Pd (Pd–Te–Pd 66 to 146°). Through its 2 Te, Pd2 shares an edge with 1 Pd, and corners with 14 Pd (Pd–Te–Pd 66 to 146°). Through its 3 Te, Pd3 shares edges with 3 Pd, and corners with 18 Pd (Pd–Te–Pd 66 to 143°).", "Another structure of this formula, one from the Materials Project in space group I4/mmm, lies 31 meV per atom above the crystal.", "The relaxed crystal is itself among the listed phases, one from Alexandria.", "No lower state came from starting with parallel spins."]}, "run_times": {"relaxation_and_ground_state": ["The learned potential PET-MAD, first guess at the structure, which DFT may not use (16 atoms): 11 s on 4 vCPUs (Intel Xeon).", "Our DFT code, r²SCAN single point, 5 runs (16 atoms): from 27 s (160 k-points, light settings) to 82 s (160 k-points, spin-polarised, light settings) on 4 vCPUs (Intel Xeon), summing to 4.4 min.", "Our DFT code, r²SCAN relaxation (16 atoms, 160 k-points, 8 steps): 2.5 min on 4 vCPUs (Intel Xeon Platinum 8488C).", "Our DFT code, r²SCAN single point with band energies (16 atoms, 160 k-points, bands at 166 k-points): 96 s on 4 vCPUs (AMD EPYC 9R45).", "Our DFT code, r²SCAN single point with density of states (16 atoms, 81 k-points, 648-point k-mesh for the density of states): 44 s on 4 vCPUs (AMD EPYC).", "Our DFT code, r²SCAN+SOC single point with density of states (16 atoms, 81 k-points, 648-point k-mesh for the density of states): 5 s on one H100 GPU.", "Together these used 38 vCPU-minutes and 5 s of an H100."]}}